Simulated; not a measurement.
{"formula": "LaYCu4", "space_group": "Immm", "property": "Bader charges", "method": {"name": "r²SCAN, with Bader's analysis of the density", "program": "our DFT code", "known_error": "In our tests on over 100 crystals, our DFT code's and VASP's mean charges of an element differed by 0.01 e in the median, and by about 0.3 e at most, in perchlorates, where our DFT code's match a calculation with all the electrons."}, "notes": ["A Bader charge is not an oxidation state: in a salt it's usually smaller, and in an alloy it also counts how the atoms share the space.", "Our own script averages the atoms' charges, and gives any maximum of the density on a bond between two like atoms of a non-metal or metalloid to those atoms.", "Electrons between the atoms, as in an electride, count as an atom's unless the density has a maximum there."], "values": {"mean_charges_e": {"La": 1.41, "Y": 1.69, "Cu": -0.77}, "mean_basin_volumes_Å3": {"La": 22.0, "Y": 16.4, "Cu": 19.5}}, "structure": {"cell": {"a": 4.225, "b": 7.368, "c": 7.471}, "sites": [["La", "2a", 0, 0, 0], ["Y", "2c", 0.5, 0.5, 0], ["Cu", "8l", 0, 0.3337, 0.2423]], "relaxed_in": "r²SCAN", "starting_structure": "a calculated one from the Alexandria database"}, "ground_state": {"method": "r²SCAN", "program": "our DFT code", "energy_above_hull_meV_per_atom": 11, "magnetic_order": "none"}, "run_times": {"this_property": ["Our DFT code, r²SCAN single point with Bader charges (6 atoms, 768 k-points): 25 s on 4 vCPUs (Intel Xeon)."]}}